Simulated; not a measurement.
{"material": "amorphous SiO₂/largely crystalline HfO₂ with an oxide layer of 50% Ge and 50% Li, at 3.6×10¹⁴ cations/cm²", "family": "thinner and thicker dipole layers between amorphous silica and largely crystalline hafnia", "design": {"dopant": "Li", "codopant": "Ge", "share": 50, "cations": 4}, "added_cations_1e14_per_cm2": {"Ge": 1.81, "Li": 1.81}, "method": "Learned potentials made this structure. NEP89 quenched the two films, and PET-MAD relaxed them, and then, with every mass set to 25 u, melted the middle of the stack at 5000 K, held it at 3200 K for 4.5 ps, cooled it to 1400 K in 9 ps and then to 100 K, and relaxed it. r²SCAN at 500 eV (PAW, Γ point, dipole correction) then relaxed it for up to 12 steps, towards 0.12 eV/Å. Atoms tagged 0 stayed where the potentials put them, and those tagged 2 moved as one body. The undoped stacks' and crystalline oxides' values were calculated beforehand in the DFT code, with the same PAW files. A threshold shift is the vacuum step of a blank, which is the same stack with a layer of HfO₂, less this stack's. The blank's layer has as many cations as this one. What HSE06 adds to the blank is taken from a blank with eight. No cell was tested for whether bonds still join the silica to the hafnia.", "check_against_measurements": "At this dose the method failed its check. With La, Al and Y, mean shifts from the blank were 0.165 V off, where predicting no shift gives 0.166, though the three came out in the measured order. From the stack with no layer, which wasn't the check's zero, they were 0.05 V off. The measured values were interpolated or scaled from other doses, and the other elements and quantities are unchecked at this one. No measured shift was compared for Ge. No measured shift was compared for Li.", "limits": "There is no silicon channel, gate metal or fixed charge, and the layer was put at the interface by hand. The potentials have no explicit long-range electrostatics. PET-MAD's energies favour large dipoles more than r²SCAN's do, so it probably exaggerates differences between layers. The slab's free faces can set its gap. The melt's height is fixed by an assumed volume for each oxide, which the added thickness mostly repeats.", "note": "This is one small glass. Its step scatters from glass to glass by 0.6 to 1.2 V, depending on the layer, so only the mean of many is a prediction. A state's shares are as the DFT code divides it among the atoms, and another division would give other shares.", "zero_of_the_shifts": "The blank only adds HfO₂ to HfO₂, which should shift nothing, yet its vacuum step lies 0.21 ± 0.05 V from that of the stack with no layer, for an unknown cause. So the zero of these shifts is unsure by about that much, and those from the blank were mostly more negative than the measured ones.", "threshold_shift_of_all_cells_V": {"mean": -0.476, "standard_error": 0.076, "cells": 126, "mean_from_the_stack_with_no_layer": -0.257}, "r2SCAN": {"vacuum_step_hafnia_less_silica_eV": -1.497, "slab_gap_eV": 4.172, "highest_filled_state_shares": {"O": 0.95, "Si": 0.0, "Hf": 0.05, "Li": 0.0, "Ge": 0.0}, "lowest_empty_state_shares": {"O": 0.48, "Si": 0.01, "Hf": 0.49, "Li": 0.01, "Ge": 0.01}, "threshold_shift_V": -0.82, "largest_force_left_eV_per_angstrom": 0.108, "dopants": {"Ge": {"effective_coordination_number": 4.11, "oxygen_bond_angstrom": 1.753, "share_of_its_oxygens_on_Si": 0.33, "share_of_its_oxygens_on_Hf": 0.67}, "Li": {"effective_coordination_number": 3.23, "oxygen_bond_angstrom": 2.072, "share_of_its_oxygens_on_Si": 0.57, "share_of_its_oxygens_on_Hf": 1.0}}, "Si_O_Si_bridges": 41, "oxygens_on_one_Si": 14, "O_O_bonds": 0}, "structure_from_the_learned_potentials": {"cell_angstrom": [10.5, 10.5, 28.0], "elements": "O O Si O Si O O O O O Si Si O O O O O O O Si O O Si O O O O O Si O O O O Si O Si O Si O O Si O O O Si O O O Si O Si Si Si Si Si O O O O O O O O O Si Si Si Si O Si O Si Hf O O O Hf Hf O O O O O O Hf Hf O O O O O O O O O O O O O O O Hf Hf O O Hf Hf O O Hf Hf O O O Hf O O Hf Hf Hf O Hf O O O O O Hf O O Hf Hf O Hf O O O O Hf Hf O O Hf Hf O O O Li O O Ge Li Ge", "tags": "000100110111100000111011001101010000010101100100101111111100111110000000112212212121222121111221222222112111122221221122112121122211211112121112111111111", "positions_angstrom": [[3.497, 2.172, 6.571], [4.709, 10.22, 8.898], [0.591, 2.062, 8.933], [7.339, 2.536, 9.445], [2.102, 1.363, 6.581], [1.678, 7.81, 5.473], [0.726, 2.119, 10.527], [3.178, 3.012, 11.133], [9.574, 1.588, 8.589], [8.458, 0.816, 11.004], [6.905, 3.963, 10.013], [9.298, 5.27, 11.708], [5.617, 4.032, 10.997], [1.025, 2.388, 5.916], [9.637, 4.157, 6.664], [4.038, 8.484, 6.125], [7.383, 0.137, 8.54], [5.687, 0.768, 6.731], [4.521, 7.264, 11.206], [4.033, 4.37, 11.16], [10.135, 6.082, 10.579], [10.448, 8.305, 9.206], [4.421, 0.993, 9.861], [8.186, 4.4, 10.933], [1.365, 6.654, 7.854], [8.922, 6.267, 8.285], [8.146, 7.792, 10.367], [2.269, 7.681, 10.124], [2.509, 8.99, 6.231], [8.707, 8.98, 12.772], [2.26, 10.498, 5.706], [2.886, 0.689, 10.304], [4.19, 7.248, 8.502], [8.236, 1.189, 9.408], [9.948, 6.637, 5.938], [6.011, 10.142, 7.872], [7.526, 5.428, 6.244], [3.647, 6.852, 9.946], [5.747, 3.474, 6.646], [4.223, 9.415, 12.708], [4.978, 2.168, 7.186], [0.671, 2.89, 17.406], [10.192, 7.75, 14.55], [4.911, 2.234, 8.829], [9.001, 5.64, 6.793], [6.431, 8.047, 12.479], [5.216, 6.1, 6.606], [1.629, 1.094, 8.13], [1.138, 1.448, 16.83], [0.963, 3.523, 8.293], [4.835, 7.9, 12.646], [9.407, 7.118, 9.555], [4.947, 0.347, 12.851], [2.148, 1.803, 11.204], [7.897, 7.799, 11.966], [3.526, 5.249, 9.9], [3.623, 5.108, 12.498], [1.839, 1.322, 12.69], [6.573, 4.87, 8.699], [2.074, 9.091, 7.784], [6.444, 0.2, 13.397], [5.128, 1.041, 11.361], [9.033, 10.325, 14.715], [4.18, 1.101, 14.174], [8.922, 8.738, 14.442], [6.244, 4.941, 7.092], [4.938, 7.596, 7.134], [1.471, 7.997, 8.779], [6.199, 8.6, 7.406], [1.042, 6.544, 6.255], [1.518, 5.007, 5.971], [0.704, 3.779, 6.691], [7.995, 6.598, 16.781], [5.732, 2.656, 17.009], [6.543, 6.571, 20.712], [10.043, 4.048, 20.522], [6.628, 3.91, 18.395], [8.293, 5.455, 21.004], [8.288, 9.334, 22.458], [5.026, 5.206, 18.908], [6.543, 4.046, 20.52], [8.292, 3.268, 17.329], [3.042, 6.57, 20.713], [7.741, 7.985, 15.273], [4.792, 5.456, 21.004], [1.291, 0.208, 20.99], [8.296, 6.896, 22.524], [10.332, 0.47, 17.069], [10.042, 1.327, 20.704], [5.518, 4.26, 14.476], [8.222, 5.309, 18.834], [10.065, 5.841, 16.838], [3.699, 5.751, 16.496], [4.79, 9.335, 22.461], [4.792, 6.895, 22.527], [8.372, 5.22, 15.151], [6.54, 9.299, 20.508], [4.791, 4.082, 22.473], [10.043, 6.573, 20.702], [4.79, 1.64, 22.518], [10.043, 9.302, 20.506], [6.543, 8.045, 22.094], [10.255, 5.781, 14.552], [8.532, 8.199, 17.946], [3.042, 9.296, 20.507], [8.248, 0.761, 13.038], [10.009, 4.242, 18.259], [1.237, 1.294, 15.206], [6.44, 5.262, 16.857], [1.291, 5.456, 21.002], [10.043, 8.043, 22.089], [1.293, 4.082, 22.474], [1.292, 1.639, 22.52], [10.257, 4.676, 12.852], [3.042, 8.045, 22.095], [3.041, 1.322, 20.702], [4.84, 10.44, 18.707], [6.778, 9.415, 18.323], [10.042, 2.789, 22.102], [6.542, 2.788, 22.1], [6.051, 7.637, 17.434], [10.097, 9.504, 18.383], [8.291, 4.081, 22.476], [1.623, 5.83, 15.196], [3.04, 4.046, 20.519], [1.329, 10.38, 18.999], [3.412, 7.424, 18.25], [4.79, 0.206, 20.988], [1.287, 6.894, 22.524], [6.542, 1.323, 20.706], [3.78, 5.193, 14.448], [4.747, 0.82, 16.708], [8.292, 1.64, 22.522], [2.94, 9.41, 18.225], [8.32, 0.061, 18.893], [2.789, 3.461, 14.646], [1.126, 8.312, 17.528], [1.291, 9.334, 22.46], [1.746, 6.433, 17.184], [8.292, 0.209, 20.989], [6.571, 10.473, 16.67], [8.013, 2.364, 14.174], [7.099, 3.663, 15.383], [3.042, 2.788, 22.098], [1.187, 5.367, 18.771], [4.5, 7.173, 14.037], [2.704, 1.084, 17.269], [8.582, 0.876, 16.272], [3.958, 9.487, 16.441], [8.487, 6.417, 12.583], [2.513, 1.862, 14.196], [5.377, 8.442, 15.501], [4.8, 6.404, 17.674]]}, "structure_after_r2SCAN": {"cell_angstrom": [10.5, 10.5, 28.0], "elements": "O O Si O Si O O O O O Si Si O O O O O O O Si O O Si O O O O O Si O O O O Si O Si O Si O O Si O O O Si O O O Si O Si Si Si Si Si O O O O O O O O O Si Si Si Si O Si O Si Hf O O O Hf Hf O O O O O O Hf Hf O O O O O O O O O O O O O O O Hf Hf O O Hf Hf O O Hf Hf O O O Hf O O Hf Hf Hf O Hf O O O O O Hf O O Hf Hf O Hf O O O O Hf Hf O O Hf Hf O O O Li O O Ge Li Ge", "tags": "000100110111100000111011001101010000010101100100101111111100111110000000112212212121222121111221222222112111122221221122112121122211211112121112111111111", "positions_angstrom": [[3.497, 2.172, 6.571], [4.709, 10.22, 8.898], [0.591, 2.062, 8.933], [7.329, 2.516, 9.443], [2.102, 1.363, 6.581], [1.678, 7.81, 5.473], [0.784, 2.128, 10.527], [3.256, 3.062, 11.138], [9.574, 1.588, 8.589], [8.548, 0.779, 10.967], [6.973, 3.965, 9.999], [9.348, 5.268, 11.688], [5.707, 4.049, 11.002], [1.025, 2.388, 5.916], [9.637, 4.157, 6.664], [4.038, 8.484, 6.125], [7.383, 0.137, 8.54], [5.687, 0.768, 6.731], [4.589, 7.377, 11.178], [4.13, 4.404, 11.145], [10.158, 6.126, 10.576], [10.448, 8.305, 9.206], [4.476, 0.997, 9.861], [8.307, 4.332, 10.871], [1.365, 6.654, 7.854], [8.922, 6.267, 8.285], [8.137, 7.796, 10.295], [2.277, 7.689, 10.126], [2.509, 8.99, 6.231], [8.948, 8.868, 12.656], [2.26, 10.498, 5.706], [2.953, 0.723, 10.334], [4.19, 7.248, 8.502], [8.236, 1.189, 9.408], [9.948, 6.637, 5.938], [6.011, 10.142, 7.872], [7.526, 5.428, 6.244], [3.676, 6.899, 9.963], [5.747, 3.474, 6.646], [4.368, 9.496, 12.747], [4.978, 2.168, 7.186], [1.33, 2.786, 17.528], [10.549, 7.597, 14.344], [4.911, 2.234, 8.829], [9.001, 5.64, 6.793], [6.558, 8.249, 12.388], [5.216, 6.1, 6.606], [1.629, 1.094, 8.13], [1.73, 1.375, 16.845], [0.963, 3.523, 8.293], [4.983, 7.994, 12.604], [9.414, 7.123, 9.534], [5.185, 0.386, 12.81], [2.218, 1.857, 11.201], [7.974, 7.778, 11.897], [3.587, 5.294, 9.918], [3.809, 5.183, 12.482], [1.98, 1.419, 12.714], [6.573, 4.87, 8.699], [2.074, 9.091, 7.784], [6.69, 0.235, 13.355], [5.274, 1.045, 11.308], [9.461, 10.199, 14.569], [4.49, 1.217, 14.088], [9.294, 8.616, 14.285], [6.244, 4.941, 7.092], [4.938, 7.596, 7.134], [1.471, 7.997, 8.779], [6.199, 8.6, 7.406], [1.042, 6.544, 6.255], [1.518, 5.007, 5.971], [0.704, 3.779, 6.691], [8.602, 6.532, 16.7], [6.375, 2.639, 16.855], [7.222, 6.533, 20.613], [10.722, 4.01, 20.424], [7.292, 3.857, 18.302], [8.972, 5.417, 20.906], [8.967, 9.296, 22.359], [5.683, 5.149, 18.833], [7.222, 4.008, 20.422], [8.948, 3.241, 17.274], [3.721, 6.532, 20.615], [8.143, 7.897, 15.178], [5.471, 5.418, 20.905], [1.97, 0.17, 20.891], [8.975, 6.858, 22.426], [10.915, 0.398, 17.013], [10.721, 1.289, 20.605], [6.0, 4.281, 14.345], [8.857, 5.299, 18.73], [10.708, 5.745, 16.721], [4.305, 5.653, 16.449], [5.469, 9.297, 22.363], [5.471, 6.857, 22.428], [8.936, 5.178, 15.089], [7.218, 9.26, 20.41], [5.47, 4.044, 22.374], [10.722, 6.535, 20.604], [5.469, 1.602, 22.42], [10.722, 9.263, 20.408], [7.222, 8.007, 21.996], [10.841, 5.678, 14.488], [9.196, 8.179, 17.768], [3.721, 9.258, 20.409], [8.534, 0.676, 12.982], [10.656, 4.207, 18.194], [1.658, 1.38, 15.225], [7.029, 5.214, 16.772], [1.97, 5.418, 20.904], [10.722, 8.005, 21.99], [1.972, 4.044, 22.376], [1.971, 1.601, 22.422], [10.421, 4.725, 12.76], [3.721, 8.007, 21.996], [3.72, 1.284, 20.604], [5.496, 10.426, 18.61], [7.437, 9.382, 18.216], [10.721, 2.751, 22.003], [7.221, 2.75, 22.002], [6.715, 7.558, 17.44], [10.747, 9.434, 18.301], [8.97, 4.043, 22.378], [2.224, 5.965, 15.094], [3.719, 4.008, 20.42], [1.992, 10.366, 18.886], [4.065, 7.386, 18.146], [5.469, 0.168, 20.89], [1.966, 6.856, 22.426], [7.221, 1.285, 20.607], [4.239, 5.213, 14.381], [5.392, 0.777, 16.616], [8.971, 1.601, 22.424], [3.598, 9.369, 18.123], [8.979, -0.002, 18.814], [3.1, 3.559, 14.562], [1.789, 8.289, 17.43], [1.97, 9.296, 22.362], [2.386, 6.413, 17.097], [8.971, 0.171, 20.89], [7.227, 10.466, 16.588], [8.436, 2.284, 14.113], [7.57, 3.672, 15.257], [3.721, 2.75, 22.0], [1.826, 5.359, 18.688], [4.834, 7.197, 13.988], [3.325, 0.983, 17.118], [9.204, 0.845, 16.133], [4.666, 9.437, 16.343], [8.383, 6.334, 12.489], [2.842, 1.947, 14.132], [6.018, 8.37, 15.342], [5.437, 6.335, 17.593]]}, "run_times": ["melt and quench of 2 cells with the learned potential PET-MAD, 64 runs (153 atoms): 1,897 to 5,195 s each on 4 vCPUs (AMD EPYC, Intel Xeon).", "r²SCAN relaxation, 127 runs (153 atoms): 91 to 842 s each on 16 vCPUs (AMD EPYC, Intel Xeon).", "HSE06 single point, 4 runs (153 atoms): 380 to 517 s each on 16 vCPUs (AMD EPYC)."]}